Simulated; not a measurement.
{"formula": "MgIrF6", "space_group": "R-3", "property": "Bader charges", "method": {"name": "r²SCAN, with Bader's analysis of the density", "program": "our DFT code", "known_error": "In our tests on over 100 crystals, our DFT code's and VASP's mean charges of an element differed by 0.01 e in the median, and by about 0.3 e at most, in perchlorates, where our DFT code's match a calculation with all the electrons."}, "notes": ["A Bader charge is not an oxidation state: in a salt it's usually smaller, and in an alloy it also counts how the atoms share the space.", "Our own script averages the atoms' charges, and gives any maximum of the density on a bond between two like atoms of a non-metal or metalloid to those atoms.", "The values leave out spin–orbit coupling.", "The remaining notes are on the crystal's structure and ground state.", "With spin–orbit coupling a gap in r²SCAN is usually too narrow, so it needn't be nearer the real one than the gap without.", "The magnetic orders were compared without spin–orbit coupling, which is strong on Ir, and can change which is lowest.", "r²SCAN can choose the wrong magnetic order, or give one to a crystal that really has none."], "caution": "The crystal's structure or ground state is in some doubt; see the notes after the results.", "structure": {"cell": {"a": 5.025, "c": 13.673}, "sites": [["Mg", "3a", 0, 0, 0], ["Ir", "3b", 0, 0, 0.5], ["F", "18f", 0.0059, 0.3696, 0.2498]], "relaxed_in": "r²SCAN", "starting_structure": "a calculated one, made by putting other elements into a structure from the Materials Project or the Crystallography Open Database and relaxing it with the learned potential PET-OMat"}, "values": {"mean_charges_e": {"Mg": 1.81, "Ir": 2.23, "F": -0.67}, "mean_basin_volumes_Å3": {"Mg": 4.5, "Ir": 12.0, "F": 13.9}}, "ground_state": {"method": "r²SCAN", "program": "our DFT code", "energy_above_hull_meV_per_atom": 0, "magnetic_order": "ferromagnetic", "kind_of_order_is_decided_in_this_method": false}, "notes_on_the_results": {"notes": ["The remaining notes are on the crystal's structure and ground state.", "The magnetic order is undecided, since the lowest states are too close to rank with confidence.", "The gap depends on the order: in r²SCAN and on the same k-points, another state, with opposed spins and no net moment, has a gap that is 0.06 eV wider.", "Without a U, the gap in r²SCAN of a compound with moments on an open d shell can be several times too narrow.", "Spin–orbit coupling takes the ground state's largest spin moment from 0.52 to 0.31 μB."]}, "run_times": {"this_property": ["Our DFT code, r²SCAN single point with Bader charges (8 atoms, 8×8×8 k-mesh, spin-polarised): 33 s on 4 vCPUs (AMD EPYC)."]}}